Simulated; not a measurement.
{"formula": "Sc3IrAu2", "space_group": "P4/mmm", "property": "Mössbauer parameters", "of": {"nucleus": "193Ir"}, "method": {"name": "r²SCAN", "program": "dft", "known_error": "These runs use's own PAW data, which differ from the ground state's."}, "notes": ["Spin–orbit coupling is left out, which can move the gradients at and beside Ir and Au. In our tests it moved some heavy elements' by next to nothing, and Bi's in Bi₂Se₃ by over half."], "values": {"sites": {"Ir": {"isomer_shift_mm_per_s": 1.31, "quadrupole_splitting_mm_per_s": -0.61, "Vzz_1e21_V_per_m2": -3.95, "asymmetry": 0, "Vzz_axis": "along c"}}}, "structure": {"cell": {"a": 3.281, "c": 10.257}, "sites": [["Sc", "1a", 0, 0, 0], ["Sc", "2g", 0, 0, 0.3453], ["Ir", "1d", 0.5, 0.5, 0.5], ["Au", "2h", 0.5, 0.5, 0.1736]], "relaxed_in": "r²SCAN", "starting_structure": "a calculated one from the Alexandria database"}, "ground_state": {"method": "r²SCAN", "program": "dft", "energy_above_hull_meV_per_atom": 15, "magnetic_order": "none", "kind_of_order_is_decided_in_this_method": false}, "notes_on_the_results": {"notes": ["The parameters are for atoms at rest. Velocities are for the γ ray of 73 keV. The splitting has the sign of eQVzz, for the ground level's tabulated quadrupole moment Q of +751 mb (Stone, IAEA, INDC(NDS)-0833, 2021).", "At Ir, a coarser mesh of k-points changes the quadrupole splitting by 0.05 mm/s.", "By Löwdin's projections in the DFT code, Ir's d orbitals hold 8.14 electrons, and dxy + dx²−y² − (dxz + dyz)/2 − dz² is −0.06, with z along the axis of Vzz. These counts move charge from anions to cations, so they compare only between sites with like neighbours, and to about 0.03 electron. A positive imbalance makes Vzz more positive, but uneven p orbitals, which aren't counted, often outweigh it.", "The isomer shift is against Ir metal, from the density at the nucleus by a straight line that is fitted to the measured shifts of 7 sites. So few sites make the known error itself unsure, and five of them are complex ions, which we calculated in salts of our own choice."]}, "run_times": {"this_property": ["r²SCAN single point with electric field gradients (6 atoms, 3,528 k-points): 31 s on 4 vCPUs (Intel Xeon).", "r²SCAN single point with electric field gradients on a coarser k-mesh as a check (6 atoms, 1,800 k-points): 14 s on 4 vCPUs (AMD EPYC).", "r²SCAN single point (6 atoms, 968 k-points): 19 s on 4 vCPUs (AMD EPYC).", "Together these used 4.3 vCPU-minutes."]}}